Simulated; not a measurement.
{"formula": "MgGe2O5", "space_group": "P-1", "property": "Seebeck coefficient against doping and temperature", "of": {"carriers": "holes"}, "method": {"name": "Boltzmann equation at a constant relaxation time, on r²SCAN's bands with spin–orbit coupling", "program": "The DFT code and BoltzTraP2 26.3.1"}, "notes": ["BoltzTraP2 interpolated the bands from 237 k-points that symmetry leaves distinct, and misses further points near the edges by about 1 meV.", "Each mass is that of one parabolic band with as many holes and the same conductivity or Seebeck coefficient.", "The values without an axis are for grains of all orientations side by side. In so low a symmetry the axes are the conductivity's principal ones, which are found anew at each doping and temperature.", "While one sign of carrier conducts, the coefficient depends on how the relaxation time changes with energy, and not on its length. The second set of values has scattering in proportion to the density of states, which in doped crystals missed measurements by more, nearly always falling short, and sometimes had the wrong sign.", "Doping only moves the Fermi level in the static crystal's bands, which is crude at 10²¹ per cm³. Phonon drag and polarons are left out, and whether the crystal can be so doped or so heated isn't calculated.", "The remaining notes are on the crystal's structure and ground state.", "The gap in r²SCAN is typically 20 to 30% too narrow, by our tests."], "caution": "Some of these results are doubtful; see the notes after them.", "structure": {"cell": {"a": 5.081, "b": 5.491, "c": 6.727, "alpha": 105.87, "beta": 97.64, "gamma": 111.55}, "sites": [["Mg", "2i", 0.3628, 0.7321, 0.2604], ["Ge", "1a", 0, 0, 0], ["Ge", "1b", 0, 0, 0.5], ["Ge", "2i", 0.3083, 0.678, 0.7593], ["O", "2i", 0.0087, 0.356, 0.1507], ["O", "2i", 0.1215, 0.9542, 0.2504], ["O", "2i", 0.2847, 0.8559, 0.5776], ["O", "2i", 0.3122, 0.359, 0.6218], ["O", "2i", 0.408, 0.1965, 0.0045]], "relaxed_in": "r²SCAN", "starting_structure": "a guess, made by putting other elements into another crystal's structure, and relaxing or resizing it with learned potentials"}, "values": {"net_doping_per_cm3": [1e+18, 1e+19, 1e+20, 1e+21], "seebeck_coefficient_microvolt_per_K": {"300 K": [705, 507, 311, 130], "600 K": [782, 584, 386, 192], "900 K": [826, 628, 430, 234]}, "seebeck_coefficient_with_scattering_by_density_of_states_microvolt_per_K": {"300 K": [641, 443, 248, 78], "600 K": [735, 537, 340, 152], "900 K": [790, 591, 393, 201]}, "seebeck_coefficient_by_axis_microvolt_per_K": {"best conducting": {"300 K": [702, 504, 308, 122], "600 K": [773, 575, 378, 190], "900 K": [826, 627, 429, 234]}, "second": {"300 K": [709, 511, 315, 135], "600 K": [785, 586, 388, 186], "900 K": [815, 617, 418, 221]}, "third": {"300 K": [705, 507, 311, 136], "600 K": [796, 598, 401, 209], "900 K": [852, 653, 455, 261]}}, "conductivity_over_relaxation_time_1e18_per_ohm_m_s": {"300 K": [0.0067, 0.067, 0.65, 5.5], "600 K": [0.0043, 0.043, 0.43, 3.8], "900 K": [0.0032, 0.032, 0.32, 2.9]}, "conductivity_over_relaxation_time_by_axis_1e18_per_ohm_m_s": {"best conducting": {"300 K": [0.0092, 0.092, 0.9, 7.5], "600 K": [0.0056, 0.056, 0.55, 4.9], "900 K": [0.0041, 0.041, 0.41, 3.8]}, "second": {"300 K": [0.0076, 0.076, 0.74, 6.3], "600 K": [0.0051, 0.051, 0.51, 4.5], "900 K": [0.0037, 0.037, 0.37, 3.3]}, "third": {"300 K": [0.0032, 0.032, 0.31, 2.6], "600 K": [0.0022, 0.022, 0.22, 2.0], "900 K": [0.0018, 0.018, 0.18, 1.7]}}, "fermi_level_below_the_valence_band_top_eV": {"300 K": [-0.15, -0.09, -0.03, 0.05], "600 K": [-0.37, -0.25, -0.13, 0.0], "900 K": [-0.6, -0.42, -0.24, -0.06]}, "conductivity_mass_in_electron_masses": {"300 K": [4.2, 4.2, 4.3, 5.2], "600 K": [6.5, 6.5, 6.6, 7.4], "900 K": [8.8, 8.8, 8.9, 9.6]}, "seebeck_mass_in_electron_masses": {"300 K": [5.2, 5.2, 5.2, 5.0], "600 K": [4.7, 4.7, 4.6, 4.5], "900 K": [4.4, 4.4, 4.4, 4.3]}, "highest_power_factor_over_relaxation_time_1e10_W_per_m_K2_s": {"300 K": 9.9, "600 K": 14, "900 K": 16}, "doping_at_that_power_factor_per_cm3": {"300 K": 6e+20, "600 K": 1e+21, "900 K": 1e+21}, "seebeck_coefficient_at_that_power_factor_microvolt_per_K": {"300 K": 172, "600 K": 192, "900 K": 234}, "gap_of_these_bands_eV": 3.49}, "ground_state": {"method": "r²SCAN", "program": "dft", "energy_above_hull_meV_per_atom": 33, "magnetic_order": "none"}, "notes_on_the_results": {"notes": ["The bands have a gap of 3.49 eV, against a gap of 3.49 eV without spin–orbit coupling.", "Within 0.3 eV of their top, the valence bands have maxima at a point near k = (0.12, 0.24, −0.25) (2 valleys), at a point near k = (0.23, 0, 0.42) (2 valleys, 0.23 eV lower) and at the zone-boundary point k = (0, 0.5, −0.5) (one valley, 0.24 eV lower). Here k is in the reciprocal axes of the conventional cell. Valleys with a barrier of under 15 meV between them count as one.", "The highest power factor is sought among the dopings of 10¹⁷ to 10²¹ per cm³ that give the coefficient the carriers' own sign, and leave the Fermi level within 0.5 eV of the gap. At 600 and 900 K it is still rising at one of those limits.", "The remaining notes are on the crystal's structure and ground state.", "Learned potentials relaxed some other structures of this formula and put them higher, and DFT didn't calculate them, so one may still be lower."], "on_the_method": {"known_error": "In our only tests with gaps over 1 eV in r²SCAN, on three oxides and TiCoSb, whose gaps reach 2.2 eV, it fell short of all 14 measured coefficients, typically by a third."}}, "run_times": {"this_property": ["r²SCAN+SOC single point with band energies, 3 runs (16 atoms, 60 k-points): from 18 s (bands at 53 k-points) to 31 s (bands at 141 k-points) on 16 vCPUs (AMD EPYC), summing to 75 s.", "BoltzTraP2, band interpolation and Boltzmann transport (16 atoms, 8 bands, 237 irreducible k-points): 7 s on 4 vCPUs (AMD EPYC).", "BoltzTraP2, band interpolation and search for valleys (16 atoms, 8 bands, 237 irreducible k-points): 4 s on 4 vCPUs (AMD EPYC).", "Together these used 21 vCPU-minutes."]}}